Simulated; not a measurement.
{"formula": "Ac5O4(SeO3)2Cl3", "space_group": "C2/m", "property": "relaxed structure and formation energy", "method": {"name": "r²SCAN", "program": "dft", "known_error": "On oxides and halides in our tests, it missed measured formation enthalpies by 0.07 eV per atom and volumes by 1% on average."}, "notes": ["The values with spin–orbit coupling rest on a further run, with no atom moved. All the others leave it out.", "The hull is built from a list of measured and predicted phases of these elements, in the same method. Most of those were relaxed by a learned potential and then loosely by DFT, which in a few left the potential's cell as it was.", "A label such as Ac1 counts that element's sites, in the structure's order.", "The formation energy is relative to fcc Ac, trigonal Se, Cl₂ molecules and O₂ molecules.", "Actinium has no stable isotope, so this crystal is radioactive.", "The gap in r²SCAN is typically 20 to 30% too narrow, by our tests."], "caution": "Some of these results are doubtful; see the notes after them.", "structure": {"cell": {"a": 13.44, "b": 5.83, "c": 9.952, "beta": 99.41}, "sites": [["Ac", "2a", 0, 0, 0], ["Ac", "4i", 0.3044, 0, 0.1174], ["Ac", "4i", 0.3633, 0, 0.7322], ["Se", "4i", 0.0547, 0, 0.6806], ["Cl", "2d", 0, 0.5, 0.5], ["Cl", "4i", 0.2052, 0, 0.3906], ["O", "4i", 0.1794, 0, 0.7389], ["O", "8j", 0.0228, 0.2256, 0.7782], ["O", "8j", 0.1541, 0.256, 0.069]], "relaxed_in": "r²SCAN", "before_relaxation": {"source": "a guess, made by putting other elements into another crystal's structure, and relaxing or resizing it with learned potentials", "space_group": "C2/m", "cell": {"a": 13.296, "b": 5.759, "c": 10.469, "beta": 90.08}, "sites": [["Ac", "2a", 0, 0, 0], ["Ac", "4i", 0.2927, 0, 0.1146], ["Ac", "4i", 0.3954, 0, 0.756], ["Se", "4i", 0.0875, 0, 0.6881], ["Cl", "2d", 0, 0.5, 0.5], ["Cl", "4i", 0.1559, 0, 0.3568], ["O", "4i", 0.2107, 0, 0.7293], ["O", "8j", 0.0503, 0.2282, 0.7886], ["O", "8j", 0.147, 0.2561, 0.0599]]}}, "values": {"formation_energy_eV_per_atom": -2.84, "energy_above_hull_meV_per_atom": 18, "cohesive_energy_eV_per_atom": 5.59, "band_gap_eV": 4.03, "gap_is_direct": false, "least_direct_gap_eV": 4.08, "density_g_per_cm3": 6.73, "volume_Å3_per_atom": 19.23, "magnetic_order": "none", "formation_energy_with_spin_orbit_eV_per_atom": -2.835, "band_gap_with_spin_orbit_eV": 4.02, "least_direct_gap_with_spin_orbit_eV": 4.06, "dimensions_of_bonding": 3, "is_polar": false, "nearest_neighbours_Å": {"Se–O": 1.68, "Ac–O": 2.47, "Cl–O": 3.17, "Ac–Cl": 3.18}, "neighbours": {"Ac1": "8 O (4 at 2.55 and 4 at 2.63 Å) [AcO₈ cube]", "Ac2": "8 O (4 at 2.47 to 2.49, 2 at 2.87 and 2 at 3.24 Å) and 1 Cl at 3.22 Å [1 more O at 3.87 Å]", "Ac3": "5 O (3 at 2.48 and 2 at 2.65 Å) and 4 Cl (1 at 3.18, 2 at 3.24 and 1 at 3.70 Å)", "Se": "3 O (1 at 1.68 and 2 at 1.73 Å) [SeO₃ trigonal pyramid]", "Cl1": "4 O at 3.17 Å and 2 Ac at 3.18 Å", "Cl2": "4 Ac (1 at 3.22, 2 at 3.24 and 1 at 3.70 Å)", "O1": "1 Se at 1.68 Å and 3 Ac (1 at 2.48 and 2 at 3.24 Å)", "O2": "1 Se at 1.73 Å and 3 Ac (1 at 2.63, 1 at 2.65 and 1 at 2.87 Å)", "O3": "4 Ac at 2.47 to 2.55 Å"}, "shortest_distances_of_other_pairs_Å": {"Ac–Se": 3.38, "Ac–Ac": 3.87}, "lowest_mixture_of_other_formulas": [{"formula": "Ac7O5(SeO3)4Cl3", "space_group": "P-1", "share_of_atoms": 0.775, "formation_energy_eV_per_atom": -2.667, "structure_is_by_analogy": true}, {"formula": "AcOCl", "space_group": "P4/nmm", "share_of_atoms": 0.225, "formation_energy_eV_per_atom": -3.519, "structure_is_from": "the Materials Project"}], "energy_above_that_mixture_meV_per_atom": 18}, "notes_on_the_results": {"notes": ["DFT reaches this structure both by itself and after a learned potential has taken the relaxation's first steps. No distortion of lower symmetry was looked for, except any that an order of spins or orbitals brings, so the crystal may be unstable against one.", "The crystal's relaxation moved far from the starting structure.", "Through its 8 O, Ac1 shares edges with 10 Ac and 2 Se. Through its 1 Cl and 8 O, Ac2 shares faces with 2 Ac, edges with 7 Ac and 2 Se, and corners with 3 Ac. Through its 4 Cl and 5 O, Ac3 shares faces with 2 Ac, edges with 6 Ac, and corners with 4 Ac and 3 Se. Through its 3 O, Se shares edges with 3 Ac, and corners with 3 Ac.", "No moments survive from a start with parallel spins.", "The band gap is indirect, from the zone-boundary point k = (1, 0, 0) to Γ. The least direct gap lies at Γ. Here k is in the reciprocal axes of the conventional cell."]}, "run_times": {"relaxation_and_ground_state": ["The learned potential PET-MAD, first guess at the structure, which DFT may not use (20 atoms): 13 s on 4 vCPUs (AMD EPYC).", "r²SCAN single point, 3 runs (20 atoms): from 30 s (16 k-points) to 2.5 min (30 k-points, spin-polarised) on 4 vCPUs (Intel Xeon), summing to 5.4 min.", "r²SCAN single point (20 atoms, 108 k-points): 49 s on 16 vCPUs (Intel Xeon).", "r²SCAN relaxation, 3 runs (20 atoms): from 20 s (16 k-points, 2 steps) to 67 s (30 k-points, 8 steps) on 16 vCPUs, summing to 2.3 min.", "r²SCAN single point with band energies, 2 runs (20 atoms, 24 k-points): 19 s (bands at 21 k-points) and 43 s (bands at 79 k-points) on 16 vCPUs (Intel Xeon).", "r²SCAN+SOC single point with band energies (20 atoms, 16 k-points, bands at 11 k-points): 57 s on 16 vCPUs (AMD EPYC).", "Together these used 1.7 vCPU-hours."]}}